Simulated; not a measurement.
{"formula": "Cr2GeS4", "space_group": "Fd-3m", "property": "orbital make-up of the electronic states", "method": {"name": "r²SCAN, with Löwdin's projections of the states", "program": "our DFT code", "known_error": "In our tests on 61 crystals, our DFT code and VASP agreed within 0.05 eV on a centre and 1 point on a share nine times in ten, but another choice of orbitals often changes a share by 10 to 60% of itself, and typically moves a centre by 0.1 eV, or by 0.3 for an early metal's d and 0.7 for a metal's p."}, "notes": ["Our DFT code projects the states on free atoms' orbitals, made orthogonal by Löwdin's method, and our own script averages over energy, so counts and shares are approximate.", "A shell's centre is the mean energy of the middle 80% of its filled states, over all its element's atoms, and its marks are the means around their 10% and 90% points. Its count includes its share of the bonds, so a formally empty shell has one too.", "Energies are from the Fermi level, and states are counted down to −17 eV. A shell may have gaps between its marks, so its centre is a mean and needn't be a level. Weight in a distant band can pull a mark far out, and the centre too.", "Densities of states are of both spins, and are converged to about 5%, except beside narrow peaks and in dips. Those at the Fermi level are averaged over about 0.1 eV, so beside a steep edge they take in its tail.", "The rest of the states lies in shells that aren't named, such as most elements' outer s, or in no orbital, as between the atoms. Most metals' empty p shells aren't projected on, so their neighbours' counts and shares take in part of that weight.", "The remaining notes are on the crystal's structure and ground state.", "Without a U, r²SCAN can turn an insulating sulfide or selenide with moments into a metal, as r²SCAN did GaV₄S₈ in our tests, though most such metals had no gap in HSE06 either.", "r²SCAN can give a metal moments that are too large, or that the real one lacks, and can choose the wrong order."], "values": {"filled_shells": {"Cr 3d": {"electrons_per_atom": 4.7, "centre_eV": -3.23, "lower_mark_eV": -6.3, "upper_mark_eV": -1.7}, "Ge 4s": {"electrons_per_atom": 1.8, "centre_eV": -8.05, "lower_mark_eV": -13.6, "upper_mark_eV": -1.0}, "Ge 4p": {"electrons_per_atom": 1.9, "centre_eV": null, "lower_mark_eV": null, "upper_mark_eV": -2.4}, "S 3p": {"electrons_per_atom": 4.6, "centre_eV": -4.47, "lower_mark_eV": -6.7, "upper_mark_eV": -2.4}}, "states_at_the_fermi_level_per_eV_per_atom": 0.36, "mean_states_per_eV_per_atom_in_ranges_from_the_fermi_level": {"−1.5 to 0 eV": 0.17, "−0.3 to 0 eV": 0.21, "0 to 0.3 eV": 0.29, "0 to 1.5 eV": 0.62}, "shares_at_the_fermi_level_percent": {"Cr 3d": 38, "S 3p": 35, "Ge 4p": 8, "Ge 4s": 8, "the rest": 11}, "states_at_the_fermi_level_per_eV_per_atom_of_its_element": {"Cr 3d": 0.48, "Ge 4s": 0.21, "Ge 4p": 0.21, "S 3p": 0.22}}, "structure": {"origin_choice": 2, "cell": {"a": 10.28}, "sites": [["Cr", "16c", 0, 0, 0], ["Ge", "8b", 0.375, 0.375, 0.375], ["S", "32e", 0.2356, 0.2356, 0.2356]], "relaxed_in": "r²SCAN", "starting_structure": "a calculated one from the Open Quantum Materials Database"}, "ground_state": {"method": "r²SCAN", "program": "our DFT code", "energy_above_hull_meV_per_atom": 86, "magnetic_order": "ferromagnetic"}, "notes_on_the_results": {"notes": ["Part of Ge 4p lies far down, among the s bands, which pull its lower mark down to −14.1 eV, and can pull its centre too, which comes out at −6.08 eV, so neither is given as a value.", "Within 1.5 eV of the Fermi level the density of states, per eV and atom and averaged over about 0.1 eV, is highest (1.12) at +1.05 eV. It stays above half of that from +0.63 to +1.33 eV. Within 1.5 eV of the Fermi level it is lowest (0.063) at −0.35 eV."]}, "run_times": {"this_property": ["Our DFT code, r²SCAN single point with density of states (14 atoms, 6×6×6 k-mesh, 11×11×11 k-mesh for the density of states, spin-polarised): 21 s on 16 vCPUs (AMD EPYC)."]}}